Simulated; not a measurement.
{"formula": "YPd2Ga2", "space_group": "I4/mmm", "property": "optical response and colour of a metal", "method": {"name": "r²SCAN", "program": "dft", "known_error": "In our tests on 21 metals, its reflectance near 633 nm missed the measured one by 4 percentage points in the median, but by 19 to 28 in copper, TiN and AuAl₂, and in an earlier test by 38 in VN."}, "notes": ["The spectrum is that of independent particles, without local fields or spin–orbit coupling. The free electrons' damping isn't calculated, but taken as 0.1 eV. The transitions between bands are smeared by 0.1 eV, and their lifetimes, which would smooth peaks and dips, are left out.", "A reflectance is a flat surface's at normal incidence, and the colour is that of its mirror reflection in daylight. They and ε are means over polarisations. The film is free-standing and has that mean ε, and the sunlight is AM1.5G. The sphere is far smaller than the wavelength, and a value for a range is a mean over photon energy. The dip is the lowest clear local minimum from 390 to 750 nm, and its place is only rough.", "The lowest plasmon is taken as the first energy at which ε₁ rises through zero with an ε₂ under 2, or under 5 if that zero is sharp. The strongest peak of energy loss can lie far higher. Over 8 eV ε₁ often grazes zero, so the plasmon can be many eV wide, and another zero could have counted. Its energy hasn't been tested against measurement."], "caution": "The crystal's structure or ground state is in some doubt; see the notes after the results.", "structure": {"cell": {"a": 4.131, "c": 10.904}, "sites": [["Y", "2a", 0, 0, 0], ["Pd", "4e", 0, 0, 0.3799], ["Ga", "4d", 0, 0.5, 0.25]], "relaxed_in": "r²SCAN", "starting_structure": "a calculated one from the Alexandria database"}, "values": {"unscreened_plasma_energy_of_free_electrons_eV": 6.36, "least_unscreened_plasma_energy_over_polarisations_eV": 4.42, "polarisation_of_plasmon_and_onset": "across c", "lowest_plasmon_eV": 12.72, "interband_onset_eV": null, "reflectance_percent": {"450 nm": 39, "550 nm": 64, "633 nm": 72, "650 nm": 73}, "permittivity_at_633_nm": {"ε1": -11, "ε2": 9.1}, "dip_in_reflectance": {"wavelength_nm": 440, "reflectance_percent": 39}, "interband_ε2": {"0.5 eV": 70, "0.75 eV": 41, "1 eV": 31, "1.25 eV": 22, "1.5 eV": 16, "2 eV": 8.4, "3 eV": 8.1, "5 eV": 6.6}, "plasmonic_quality_−ε1/ε2_at_633_nm": 1.2, "colour_CIELAB": {"L*": 84, "a*": -1, "b*": 21, "C*": 21}, "sunlight_absorbed_by_an_opaque_piece_percent": 29, "daylight_through_a_10_nm_film_percent": 43, "width_of_hyperbolic_range_eV": 0.0, "absorption_of_a_small_sphere_in_water_um2_per_um3": {"400 to 700 nm": 29, "700 to 1350 nm": 3.4}, "mean_interband_ε2_from_800_to_2500_nm": 33}, "ground_state": {"method": "r²SCAN", "program": "dft", "energy_above_hull_meV_per_atom": 97, "magnetic_order": "none"}, "notes_on_the_results": {"notes": ["The free electrons' plasma energy is 6.36 eV (7.1 across c and 4.4 along c). The plasmon is given for light polarised across c, where the crystal conducts best. That polarisation's ε₁ first rises through zero at 3.18 eV, but with an ε₂ of 7.3 that is too damped to count as a plasmon. The lowest zero that is sharp, or has little loss, is the plasmon at 12.72 eV.", "Up to 8 eV, the mean ε₂ of the transitions between bands has local peaks of 9.2 at 3.8 eV and 5.6 at 6.8 eV. For light polarised across c, the ε₂ of the transitions between bands is already over 1 at 0.3 eV, the lowest energy that is looked at, so no onset is given. A clear window, in which it stays under 1 just above the plasmon, is looked for only where the plasmon lies under 5 eV.", "At 633 nm, depending on the polarisation, it reflects 74% across c and 67% along c, a contrast of 6 points by the unrounded values.", "Between 0.5 and 5 eV, a small sphere of it in water absorbs with its most prominent peak at 2.59 eV, where its cross-section for each volume is 46 μm² per μm³ and ε is −3.3 + 5.4i for the polarisation that absorbs most. By 5 eV that cross-section has risen further, to 77. The sphere's plasmon needs ε₁ near −3.5 and a small ε₂.", "From 3.19 eV to 4.00 eV, ε₁ is negative for one polarisation and positive for another, and that is the widest of several such stretches. But to count as hyperbolic it has to be larger in size than ε₂ in both, and no such range is 0.05 eV wide. Within that stretch it comes nearest at 3.76 eV, where ε is 0.64 + 8.0i across c and −1.3 + 11i along c.", "The remaining notes are on the crystal's structure and ground state.", "Another structure of this formula, one built by analogy with a form of CePd₂Ga₂, in space group P4/nmm, lies 79 meV per atom below the crystal."]}, "run_times": {"this_property": ["r²SCAN single point with independent-particle optics (5 atoms, 800 k-points, 400-point k-mesh for the optics, 82 bands, k·p interpolation between the k-points): 57 s on 4 vCPUs (AMD EPYC)."]}}